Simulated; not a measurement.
{"formula": "Ca3GeO", "space_group": "Pm-3m", "property": "point defect", "of": {"defect": "Ca vacancy"}, "method": {"name": "r²SCAN supercell at one k-point, searched from several starting structures in PBEsol, corrected for its size, and set against HSE06's band edges", "program": "VASP 6.6.1, with our DFT code for the band edges and the permittivity, and pydefect 0.10.1 for the correction", "known_error": "This sort of defect wasn't checked systematically, but donors' levels deeper than 0.1 eV were 0.4 eV from measured ones on average, and anion vacancies' 0.6 eV; formation energies were 0.5 eV off for Schottky and Frenkel pairs, nearly all in halides, and a like calculation of neutral oxygen vacancies was 0.8 eV off."}, "notes": ["Charges from +2 to −2 were calculated, in a supercell of 50 atoms whose images lie 10.5 Å apart. There, at one mean-value k-point, away from Γ, VASP relaxed 17 defect structures with PBEsol, and then, with r²SCAN, the best at each charge that the defect held. A relaxation stops, often at its first step in the second functional, once it is predicted to gain under 4 meV more in the first or 8 meV in the second, and that gain is counted. One that runs out of steps may have up to 50 meV left. The size correction (after Kumagai and Oba) uses a static permittivity of 31, from our DFT code's perturbation theory with r²SCAN. That functional gives this crystal a direct gap of only 0.24 eV, so the permittivity is a rough one, from a coarse k-mesh that avoids the points of high symmetry.", "At a charge of 0 or above, the vacancy's holes can bond the anions around it in many ways. So further starting structures brought those anions together, or moved one towards the empty site. The most promising new structures, if any, were also relaxed in r²SCAN, and count where it finds them clearly lower. A still lower one isn't ruled out.", "The remaining notes are on the crystal's structure and ground state.", "A measured crystal that otherwise matches it is reported with a distortion to a lower symmetry, which the calculated one lacks."], "caution": "Some of these results are doubtful; see the notes after them.", "structure": {"cell": {"a": 4.705}, "sites": [["Ca", "3c", 0, 0.5, 0.5], ["Ge", "1a", 0, 0, 0], ["O", "1b", 0.5, 0.5, 0.5]], "relaxed_in": "r²SCAN", "starting_structure": "a calculated one from the Materials Project"}, "values": {"host_band_gap_eV": 0.49, "stable_charges": [0, -1, -2], "transition_levels": [{"charges": "0/-1", "above_valence_band_eV": 0.0, "below_conduction_band_eV": 0.48, "kind": "shallow acceptor"}, {"charges": "-1/-2", "above_valence_band_eV": 0.01, "below_conduction_band_eV": 0.47, "kind": "shallow acceptor"}], "formation_energy_with_fermi_level_at_valence_band_top_eV": {"0": 0.63, "-1": 0.64, "-2": 0.65}, "formation_energy_with_fermi_level_in_mid_gap_eV": 0.16, "growth_for_these_energies": {"favours_the_defect": "most", "chemical_potentials_from_elements_at_0_K_eV": {"Ca": -0.76}, "in_equilibrium_with": ["solid CaO from the Materials Project", "solid CaGe from the Materials Project"]}, "opposite_growth": {"chemical_potentials_from_elements_at_0_K_eV": {"Ca": 0.0}, "in_equilibrium_with": ["elemental Ca"], "adds_to_formation_energy_eV": 0.76}}, "ground_state": {"method": "r²SCAN", "program": "our DFT code", "energy_above_hull_meV_per_atom": 0, "magnetic_order": "none"}, "notes_on_the_results": {"notes": ["Aligned by the mean electrostatic potential, HSE06's valence-band top lies 0.14 eV below r²SCAN's, and its conduction-band bottom 0.12 eV above r²SCAN's, whose gap is 0.23 eV with the supercell's settings. Unless it is said below, a deep level stays put while those edges move, so its depth changes by that edge's shift.", "The level (0/−1) is shallow: no deeper state of its hole was found by a search that began in PBEsol, and a hydrogen-like model with a calculated band mass of 0.2 free-electron masses binds it by under 0.01 eV. The level (−1/−2) is shallow: no deeper state of its hole was found by a search that began in PBEsol, and a hydrogen-like model with a calculated band mass of 0.2 free-electron masses binds it by roughly 0.011 eV.", "At a charge of −2, its 2 nearest O (at first 2.35 Å away) move about 0.1 Å outwards.", "With the Fermi level at the valence-band top, the formation energy is 4.92 eV at a charge of +2 and 4.79 eV at +1. By these runs those charges are never stable, and in a larger cell the defect may not keep them.", "O₂ is taken as no richer than at 1000 K and 1 bar, and all else is at 0 K. With the Fermi level less than 0.16 eV below the conduction-band bottom its energy is below zero, so it would form until it had pushed the Fermi level back.", "Another form of this crystal is 2 meV per atom lower, so this one may be unstable to a distortion that this supercell can't hold.", "The remaining notes are on the crystal's structure and ground state.", "In r²SCAN, a gap as narrow as this crystal's is often half the real one, or less."]}, "run_times": {"this_property": ["Our DFT code, r²SCAN single point (5 atoms, 5×5×5 k-mesh): 4 s on 4 vCPUs (AMD EPYC).", "Our DFT code, HSE06 single point (5 atoms, 128 k-points): 9 s on 16 vCPUs (AMD EPYC).", "Our DFT code, HSE06 single point with band energies (5 atoms, 128 k-points, bands at 2 k-points): 20 s on 16 vCPUs (AMD EPYC).", "Our DFT code, r²SCAN single point with band energies (5 atoms, 256 k-points, bands at 4 k-points): 6 s on 4 vCPUs (AMD EPYC).", "Our DFT code, r²SCAN DFPT permittivity and Born charges with their ground state (5 atoms, 5×5×5 k-mesh): 36 s on 4 vCPUs (AMD EPYC).", "Our DFT code, r²SCAN DFPT Γ-point phonons with their ground state (5 atoms, 5×5×5 k-mesh): 2.2 min on 4 vCPUs (AMD EPYC).", "pydefect, finite-size charge corrections, 14 runs: 2 to 3 s each on 4 vCPUs (AMD EPYC), summing to 36 s.", "Its runs, timed or not, include those on the perfect crystal, and any on an element, but not those behind its hull of competing phases."]}}